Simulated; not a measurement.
{"formula": "Cr3Ga", "space_group": "Pm-3n", "property": "relaxed structure and ground state", "method": {"name": "PBE", "program": "VASP 6.6.1", "in_general": "The crystal is relaxed with density functional theory in VASP, a plane-wave PAW code, using PBE, a GGA functional, with spin. DFT starts from a learned potential's guess (PET-MAD or PET-OMat) where that lies near the starting structure, and from the starting structure too where the guess goes far. A few collinear magnetic orders are tried wherever a moment survives, and the relaxation keeps the starting symmetry unless such an order lowers it. All this is at 0 K, for perfectly ordered crystals, without zero-point energy, spin–orbit coupling, a Hubbard U or long-range dispersion forces. VASP gives the energies, forces and stresses, and our own optimiser moves the atoms and the cell, with the stress corrected for the finite cutoff."}, "structure": {"cell": {"a": 4.594}, "sites": [["Cr", "6c", 0.25, 0, 0.5], ["Ga", "2a", 0, 0, 0]], "relaxed_in": "PBE", "starting_structure": "a measured one from the Crystallography Open Database", "before_relaxation": {"space_group": "Pm-3n", "cell": {"a": 4.652}, "sites": [["Cr", "6c", 0.25, 0, 0.5], ["Ga", "2a", 0, 0, 0]]}}, "values": {"volume_Å3_per_atom": 12.12, "density_g_per_cm3": 7.73, "formation_energy_eV_per_atom": -0.035, "band_gap_eV": 0.0, "magnetic_order": "none"}, "measured": ["Measured at an unlisted temperature: a = 4.652 Å (Girgis, Journal of the Less-Common Metals 65, 1, 1979; COD 1524415). The relaxed volume is 3.7% smaller."], "notes_on_the_results": {"notes": ["Relaxed Cr₃Ga: space group Pm-3n, 8 atoms in the primitive cell, 12.12 Å³ per atom, 7.73 g/cm³", "Neighbours: Cr has 10 Cr (2 at 2.30 and 8 at 2.81 Å) and 4 Ga at 2.57 Å. Ga has 12 Cr at 2.57 Å [icosahedron]. The shortest Ga–Ga distance is 3.98 Å.", "Formation energy: −0.035 eV per atom, from antiferromagnetic bcc Cr (space group Im-3m) and α-Ga (space group Cmce).", "Magnetism: no moments. No lower state came from starting with parallel or opposed spins.", "Band gap (PBE): none, so it is a metal. The density of states at the Fermi level, averaged over about 0.1 eV, is 0.71 per eV per atom."]}, "run_times": {"this_calculation": ["VASP, PBE single point, 9 runs (8 atoms): from 44 s (256 k-points, light settings) to 90 s (256 k-points, spin-polarised, light settings) on 16 vCPUs (AMD EPYC), summing to 10 min.", "VASP, PBE single point, 7 runs (16 atoms, 128 k-points, spin-polarised, light settings): 3.6 to 15 min each on 32 vCPUs, summing to 39 min.", "The learned potential PET-OMat, finite-difference Hessian to precondition DFT's relaxation, 3 runs: from 8 s (16 atoms) to 9 s (8 atoms) on 4 vCPUs, summing to 25 s.", "VASP, PBE relaxation (8 atoms, 256 k-points, 3 steps): 66 s on 16 vCPUs (AMD EPYC).", "VASP, PBE relaxation, 2 runs (16 atoms, 90 k-points, spin-polarised, 6 steps): 66 to 74 min each on 32 vCPUs (AMD EPYC).", "VASP, PBE single point with band energies (8 atoms, 500 k-points, bands at 55 k-points): 60 s on 16 vCPUs (AMD EPYC).", "Together these used 99 vCPU-hours."]}}